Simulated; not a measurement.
{"formula": "Bi2Te2Se", "space_group": "R-3m", "property": "doping limits", "method": {"name": "r²SCAN+rVV10 supercells of the charged native defects, at one k-point, corrected for their size, and set against HSE06's band edges", "program": "VASP 6.6.1, with our DFT code for the band edges and the permittivity, and pydefect 0.10.1 for the correction", "known_error": "Where two crystals' limits differed by 0.75 eV or more, the one with the lower value had reached the higher measured carrier density in 26 of 26 p-type pairs, mostly against three oxides, and 36 of 47 n-type ones, and in wide gaps the limits can be too hopeful by 0.7 eV or more."}, "notes": ["The limits are from vacancies of Bi, Te and Se; interstitial Bi, Te and Se; the antisites Se on Bi, Te on Bi, Bi on Se and Bi on Te. Net charges are in brackets, with any spin. With its electrons paired, each is taken at its usual charges. Unpaired electrons are tried where one of those states has a level for them. A listed state needn't be the defect's stable one anywhere in the gap, and at a high charge may include carriers that the host traps beside it. The supercell has 50 atoms, and its images lie 11.4 Å apart. There, at one mean-value k-point, away from Γ, VASP relaxed 22 defect structures with PBEsol, and then, with r²SCAN+rVV10, each defect's best at each charge that it held. A relaxation stops, often at its first step in the second functional, once it is predicted to gain under 4 meV more in the first or 8 meV in the second, and that gain is counted. One that runs out of steps may have up to 50 meV left. The size correction (after Kumagai and Oba) uses a static permittivity of 18 to 83 by axis.", "A limit is the Fermi level at which the first of these native defects costs nothing, and says nothing of whether a dopant dissolves or is shallow.", "The remaining notes are on the crystal's structure and ground state.", "The ground state's two gaps alone don't show whether spin–orbit coupling has inverted the bands.", "Without spin–orbit coupling, the gap in r²SCAN+rVV10 of a compound of Pb, Bi or Po can be far wider than the real one, as it is in PbTe and Bi₂Te₃.", "With spin–orbit coupling a gap in r²SCAN+rVV10 is usually too narrow, unless the bands are inverted, so it needn't be nearer the real one than the gap without."], "structure": {"cell": {"a": 4.303, "c": 30.935}, "sites": [["Bi", "6c", 0, 0, 0.3931], ["Te", "6c", 0, 0, 0.2168], ["Se", "3a", 0, 0, 0]], "relaxed_in": "r²SCAN+rVV10", "starting_structure": "a calculated one from the Materials Project"}, "values": {"host_band_gap_eV": 0.71, "p_type_limit_above_valence_band_eV": -0.09, "n_type_limit_below_conduction_band_eV": -0.24, "growth_for_these_limits": "the best for each doping"}, "ground_state": {"method": "r²SCAN+rVV10", "program": "our DFT code", "energy_above_hull_meV_per_atom": 0, "magnetic_order": "none"}, "notes_on_the_results": {"notes": ["Aligned by the mean electrostatic potential, HSE06's valence-band top lies 0.15 eV below r²SCAN+rVV10's, and its conduction-band bottom 0.04 eV above r²SCAN+rVV10's, whose gap is 0.51 eV with the supercell's settings. These values leave out spin–orbit coupling, which narrows the ground state's gap by 0.31 eV. The chemical potentials are bounded by the crystal's competing phases, calculated in our DFT code with r²SCAN+rVV10 at 0 K. Any lower form of its own formula is ignored.", "p-type limit: −0.09 eV, counted from the valence-band top into the gap, and so inside the band. Only with the Fermi level there would interstitial Bi (3+) and Te on Bi (+) cost nothing. By HSE06's edges that is too near the edge to tell whether p-type doping is hindered. This is in the growth that favours p-type doping most, with chemical potentials, counted from the elements at 0 K, of −0.76 eV for Bi, 0.00 eV for Te and −0.21 eV for Se, in equilibrium with elemental Te and solid Bi₄Te₃Se₃ from the Materials Project.", "In that growth, with the Fermi level at the valence-band top, the formation energies, in the order in which the donors would pin it, are 0.27 eV for interstitial Bi (3+), 0.09 eV for Te on Bi (+), 0.73 eV for the Te vacancy (2+), 0.94 eV for the Se vacancy (2+) and 0.93 eV for Se on Bi (+). Interstitial Bi (3+) has 6 Te at 3.06 Å and 2 Bi at 3.61 Å.", "n-type limit: −0.24 eV, counted from the conduction-band bottom into the gap, and so inside the band. Only with the Fermi level there would the Bi vacancy (3−) and Bi on Te (−) cost nothing. By HSE06's edges that is too near the edge to tell whether n-type doping is hindered. This is in the growth that favours n-type doping most, with chemical potentials, counted from the elements at 0 K, of −0.14 eV for Bi, −0.36 eV for Te and −0.74 eV for Se, in equilibrium with solid Bi₂Te₃ from the Materials Project.", "In that growth, with the Fermi level at the conduction-band bottom, the formation energies, in the order in which the acceptors would pin it, are 0.73 eV for the Bi vacancy (3−), 0.24 eV for Bi on Te (−), 0.94 eV for Bi on Se (−), 3.22 eV for interstitial Se (2−) and 3.99 eV for interstitial Te (2−). Around the Bi vacancy (3−), its 3 nearest Te (at first 3.04 Å away) move about 0.1 Å inwards, and its 3 nearest Se (at first 3.10 Å away) move about 0.1 Å outwards.", "Interstitial Bi (5+) and interstitial Bi (4+) are left out, since each doesn't hold that charge here, and takes electrons from the valence band or from distant atoms. The Se vacancy (2−), the Se vacancy (−), the Te vacancy (2−), the Te vacancy (−), interstitial Se (−) and interstitial Te (−) are left out, since each doesn't hold that charge here, and gives electrons to the conduction band or to distant atoms. Whether a defect holds a charge was tested only in PBEsol or r²SCAN, so a state that is left out might be held with the Fermi level between r²SCAN's band edge and HSE06's. The p-type limit lies beyond r²SCAN's own band edge, so such a state could pin the Fermi level sooner. A hole or an electron in a wide orbital that is made of a band's own states is taken to move with that band's edge from r²SCAN to HSE06. The formation energies above include that change, which is 0.09 eV for interstitial Te (2−)."]}, "run_times": {"this_property": ["Our DFT code, r²SCAN single point, 2 runs (5 atoms): 3 s (64 k-points) and 4 s (338 k-points) on 4 vCPUs (AMD EPYC).", "Our DFT code, r²SCAN single point with band energies, 3 runs (5 atoms): from 6 s (147 k-points, bands at 3 k-points) to 7 s (147 k-points, bands at 88 k-points) on 4 vCPUs (AMD EPYC), summing to 19 s.", "Our DFT code, HSE06 single point with band energies (5 atoms, 100 k-points, bands at 4 k-points): 6.5 min on 16 vCPUs (AMD EPYC).", "Our DFT code, r²SCAN DFPT Γ-point phonons, permittivity and Born charges with their ground state (5 atoms, 338 k-points, further k-points of its own for the field's response): 79 s on 16 vCPUs (AMD EPYC).", "pydefect, finite-size charge corrections, 32 runs: 2 to 4 s each on 4 vCPUs, summing to 72 s.", "Its runs, timed or not, include those on the perfect crystal, and any on an element, but not those behind its hull of competing phases."]}}